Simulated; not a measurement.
{"formula": "La2SiO5", "space_group": "P2_1/c", "property": "self-trapping of a carrier as a small polaron", "of": {"carrier": "electron"}, "method": {"name": "r²SCAN supercell at one k-point, searched from several distortions in PBEsol, with the carrier's self-interaction avoided by taking its energy from an orbital of the distorted, neutral cell and its forces from a run with a twentieth of it, and corrected for the cell's size", "program": "VASP 6.6.1, with our DFT code for the permittivities, and pydefect 0.10.1 for the correction", "known_error": "In 34 cases in oxides and halides, of which only three were free holes, it agreed with measurement on whether a carrier traps itself."}, "notes": ["The remaining notes are on the crystal's structure and ground state.", "The gap in r²SCAN is typically 20 to 30% too narrow, by our tests."], "caution": "Some of these results are doubtful; see the notes after them.", "values": {"trapping_energy_eV": null}, "structure": {"cell": {"a": 9.307, "b": 7.591, "c": 7.023, "beta": 108.86}, "sites": [["La", "4e", 0.0106, 0.125, 0.233], ["La", "4e", 0.3895, 0.1566, 0.0947], ["Si", "4e", 0.299, 0.5755, 0.0421], ["O", "4e", 0.112, 0.1269, 0.9531], ["O", "4e", 0.1207, 0.6313, 0.9944], ["O", "4e", 0.2916, 0.0725, 0.3674], ["O", "4e", 0.3656, 0.0372, 0.7515], ["O", "4e", 0.4087, 0.7412, 0.0529]], "relaxed_in": "r²SCAN", "starting_structure": "a calculated one from the Materials Project"}, "ground_state": {"method": "r²SCAN", "program": "our DFT code", "energy_above_hull_meV_per_atom": 0, "magnetic_order": "none"}, "notes_on_the_results": {"notes": ["The supercell has 64 atoms, and its images lie 9.7 Å apart. In that cell, at one mean-value k-point, away from Γ, VASP relaxed three starting distortions with PBEsol, and then with r²SCAN the lowest that stayed localised. In r²SCAN, at that k-point, the undistorted cell's lowest empty orbital is 94% on La and 6% on O, counting only what lies within spheres about the atoms, which would miss much of it if it is s-like. The electron's level is the energy of the lowest empty orbital of the distorted, neutral cell.", "Self-trapping energy: not settled, since the electron is bound by 0.89 eV on La, whose empty 4f levels r²SCAN puts too low, so neither the site nor the energy can be trusted.", "In the lowest state whose relaxation finished in r²SCAN, the electron traps itself and gains 0.89 eV over a free one at the conduction-band bottom, and its level lies 1.94 eV below that edge. These numbers, and the structure below, are only for information and may be wrong.", "The carrier is shared by two La, which close from 3.66 to 3.32 Å and hold 47% of its orbital each.", "These energies already include pydefect's correction for the cell's small size, mostly for the ions' polarisation beyond it. It lowers the electron's energy by 0.42 eV and deepens its level by 0.82 eV, but those parts depend on the supercell. The correction uses a high-frequency permittivity of 3.6 to 3.7 by axis, and a static permittivity of 13.3 to 15.9 by axis.", "The remaining notes are on the crystal's structure and ground state.", "Learned potentials relaxed some other structures of this formula and put them higher, and DFT didn't calculate them, so one may still be lower."]}, "run_times": {"this_property": ["Our DFT code, r²SCAN single point (32 atoms, 24 k-points): 11 s on 4 vCPUs (AMD EPYC).", "Our DFT code, r²SCAN DFPT Γ-point phonons, permittivity and Born charges with their ground state (32 atoms, 24 k-points, further k-points of its own for the field's response): 65 s on 16 vCPUs (AMD EPYC).", "pydefect, finite-size charge corrections, 4 runs: 3 to 6 s each on 4 vCPUs (AMD EPYC), summing to 17 s."]}}